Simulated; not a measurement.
{"formula": "SrCuIrO6", "space_group": "C2", "property": "Mössbauer parameters", "of": {"nucleus": "193Ir"}, "method": {"name": "r²SCAN", "program": "dft", "known_error": "These runs use the DFT code's usual PAW data, as the ground state did."}, "notes": ["The hyperfine field rests on the calculated magnetic order, leaves out its orbital and dipolar parts, which can be as large, and isn't given as a value. It has hardly been tested at this nucleus, and may be several times off.", "Spin–orbit coupling is left out, which can move the gradients at and beside Ir. In our tests it moved some heavy elements' by next to nothing, and Bi's in Bi₂Se₃ by over half.", "The gradients are those of the magnetic state, whose order, uneven filling of the orbitals or slight distortion can give a site a gradient or an asymmetry that the structure's symmetry forbids.", "The gradient at Ir depends on how its open d shell is filled, which spin–orbit coupling, left out here, can change. In our tests on four salts of Fe with nearly degenerate d orbitals, the splittings were mostly 1.6 to 3 times too large.", "The remaining notes are on the crystal's structure and ground state.", "r²SCAN binds monovalent Cu in oxides too weakly against divalent Cu and the metal, by about 0.1 eV for each Cu atom in our test against measurement. So it makes Cu₂O unstable against CuO and Cu, though the real one is stable.", "The magnetic orders were compared without spin–orbit coupling, which is strong on Ir, and can change which is lowest.", "r²SCAN can choose the wrong magnetic order, or give one to a crystal that really has none."], "caution": "The crystal's structure or ground state is in some doubt; see the notes after the results.", "structure": {"cell": {"a": 5.431, "b": 8.54, "c": 5.273, "beta": 94.79}, "sites": [["Sr", "2a", 0, 0, 0], ["Cu", "2b", 0, 0.6964, 0.5], ["Ir", "2b", 0, 0.3525, 0.5], ["O", "4c", 0.123, 0.5351, 0.6957], ["O", "4c", 0.158, 0.2349, 0.7426], ["O", "4c", 0.1948, 0.8456, 0.673]], "relaxed_in": "r²SCAN", "starting_structure": "a calculated one from the Alexandria database"}, "values": {"sites": {"Ir": {"isomer_shift_mm_per_s": 1.65, "quadrupole_splitting_mm_per_s": 3.7, "Vzz_1e21_V_per_m2": 23.5, "asymmetry": 0.33, "Vzz_axis": "along b", "contact_hyperfine_field_T": null}}}, "ground_state": {"method": "r²SCAN", "program": "dft", "energy_above_hull_meV_per_atom": 83, "magnetic_order": "antiferromagnetic"}, "notes_on_the_results": {"notes": ["The parameters are for atoms at rest. Velocities are for the γ ray of 73 keV. The splitting has the sign of eQVzz, for the ground level's tabulated quadrupole moment Q of +751 mb (Stone, IAEA, INDC(NDS)-0833, 2021).", "At Ir the calculation gives a contact hyperfine field of size 48.5 T.", "By Löwdin's projections in the DFT code, Ir's d orbitals hold 6.46 electrons, and dxy + dx²−y² − (dxz + dyz)/2 − dz² is +0.12, with z along the axis of Vzz. These counts move charge from anions to cations, so they compare only between sites with like neighbours, and to about 0.03 electron. A positive imbalance makes Vzz more positive, but uneven p orbitals, which aren't counted, often outweigh it.", "The isomer shift is against Ir metal, from the density at the nucleus by a straight line that is fitted to the measured shifts of 7 sites. So few sites make the known error itself unsure, and five of them are complex ions, which we calculated in salts of our own choice.", "The remaining notes are on the crystal's structure and ground state.", "Without a U, the gap in r²SCAN of a compound with moments on an open d shell can be several times too narrow.", "We don't give the band gap with spin–orbit coupling, which is in doubt."]}, "run_times": {"this_property": ["r²SCAN single point with electric field gradients (18 atoms, 150 k-points, spin-polarised): 70 s on 16 vCPUs (Intel Xeon).", "r²SCAN single point (18 atoms, 150 k-points, spin-polarised): 1.8 min on 16 vCPUs (AMD EPYC).", "Together these used 47 vCPU-minutes."]}}